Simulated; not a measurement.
{"material": "amorphous SiO₂/largely crystalline HfO₂ with an oxide layer of 50% Ac and 50% Zr", "family": "dipole layers between amorphous silica and largely crystalline hafnia", "design": {"dopant": "Zr", "codopant": "Ac", "share": 50}, "added_cations_1e14_per_cm2": {"Ac": 3.63, "Zr": 3.63}, "method": "Learned potentials made this structure. NEP89 quenched the two films, and PET-MAD relaxed them, and then, with every mass set to 25 u, melted the middle of the stack at 5000 K, held it at 3200 K for 4.5 ps, cooled it to 1400 K in 9 ps and then to 100 K, and relaxed it. r²SCAN at 500 eV (PAW, Γ point, dipole correction) then relaxed it for up to 12 steps, towards 0.12 eV/Å. Atoms tagged 0 stayed where the potentials put them, and those tagged 2 moved as one body. The undoped stacks' and crystalline oxides' values were calculated beforehand in the DFT code, with the same PAW files. A threshold shift is the vacuum step of a blank, which is the same stack with a layer of HfO₂, less this stack's.", "check_against_measurements": "This method missed its check: for six elements, differences between mean shifts were 0.32 V off, where 0.25 was allowed and predicting no change gives 0.44. That supports a large change's direction, and not its size. The other quantities are unchecked. No measured shift was compared for Ac. No measured shift was compared for Zr.", "limits": "There is no silicon channel, gate metal or fixed charge, and the layer was put at the interface by hand. The potentials have no explicit long-range electrostatics. PET-MAD's energies favour large dipoles more than r²SCAN's do, so it probably exaggerates differences between layers. The slab's free faces can set its gap. The melt's height is fixed by an assumed volume for each oxide, which the added thickness mostly repeats.", "note": "This is one small glass. Its step scatters from glass to glass by 0.6 to 1.2 V, depending on the layer, so only the mean of many is a prediction. A state's shares are as the DFT code divides it among the atoms, and another division would give other shares.", "zero_of_the_shifts": "The blank only adds HfO₂ to HfO₂, which should shift nothing, yet its vacuum step lies 0.26 ± 0.05 V from that of the stack with no layer, for an unknown cause. So the zero of these shifts is unsure by about that much, and those from the blank were mostly more negative than the measured ones.", "threshold_shift_of_all_cells_V": {"mean": -0.488, "standard_error": 0.071, "cells": 126, "mean_from_the_stack_with_no_layer": -0.225}, "r2SCAN": {"vacuum_step_hafnia_less_silica_eV": -0.638, "slab_gap_eV": 4.078, "highest_filled_state_shares": {"Si": 0.01, "O": 0.95, "Hf": 0.01, "Zr": 0.01, "Ac": 0.02}, "lowest_empty_state_shares": {"Si": 0.03, "O": 0.34, "Hf": 0.07, "Zr": 0.56, "Ac": 0.01}, "threshold_shift_V": -0.758, "largest_force_left_eV_per_angstrom": 0.12, "dopants": {"Ac": {"effective_coordination_number": 5.23, "oxygen_bond_angstrom": 2.509, "share_of_its_oxygens_on_Si": 0.31, "share_of_its_oxygens_on_Hf": 0.44}, "Zr": {"effective_coordination_number": 4.55, "oxygen_bond_angstrom": 2.052, "share_of_its_oxygens_on_Si": 0.33, "share_of_its_oxygens_on_Hf": 0.56}}, "Si_O_Si_bridges": 43, "oxygens_on_one_Si": 10, "O_O_bonds": 0}, "structure_from_the_learned_potentials": {"cell_angstrom": [10.5, 10.5, 29.0], "elements": "Si O O Si O O O O O O O O O O Si O O O O Si O Si O Si O O O Si O O Si O Si Si O O O O O Si O O Si Si Si Si Si O O O O O O Si Si O O O Si Si Si Si O O O O O O Si Si O O O O Hf O O Hf Hf O O Hf O O O O O Hf Hf O O Hf Hf O O Hf O O O O O Hf O O O Hf Hf Hf O O Hf O O O Hf O O O O O O O O Hf O Hf Hf Hf Hf O O O O O O O O Hf Hf Hf Hf O O O O Zr Zr O Ac O O O O O O O Zr O Ac O O Zr O O Ac Ac", "tags": "1001111100110100100000001010110110011001000101000001100100111100111110012212212222211111122211212111212122211212122211221122112121112212122211111111111111111111111111", "positions_angstrom": [[5.12, 4.882, 9.563], [6.033, 1.217, 6.104], [3.886, 8.082, 8.42], [2.718, 4.24, 12.929], [4.029, 1.057, 12.119], [0.785, 7.792, 12.207], [9.719, 0.458, 9.998], [6.16, 3.675, 9.913], [4.447, 2.524, 7.831], [1.002, 2.716, 5.067], [2.86, 2.833, 13.691], [7.747, 1.898, 11.018], [8.086, 0.843, 7.79], [1.638, 7.831, 9.668], [3.244, 1.565, 8.36], [6.092, 9.52, 7.636], [4.207, 4.775, 12.61], [9.304, 9.105, 7.839], [6.905, 5.936, 5.833], [1.547, 9.244, 5.671], [5.449, 5.414, 8.083], [9.769, 4.477, 8.3], [0.288, 3.91, 7.2], [2.596, 6.413, 5.794], [5.388, 2.093, 14.064], [10.462, 9.365, 5.392], [7.659, 9.833, 9.946], [6.982, 0.121, 6.806], [5.565, 6.978, 13.185], [3.482, 4.652, 9.61], [2.14, 1.703, 5.682], [8.29, 4.487, 11.395], [4.647, 6.244, 12.067], [4.805, 9.402, 8.607], [7.857, 9.764, 5.738], [8.742, 3.472, 9.054], [3.257, 6.999, 11.694], [8.753, 5.523, 7.61], [1.642, 5.239, 5.196], [6.348, 2.584, 15.258], [5.622, 3.816, 5.932], [9.032, 7.354, 5.775], [8.516, 5.862, 6.046], [8.363, 0.409, 11.021], [4.952, 2.414, 6.28], [3.908, 1.586, 13.662], [9.152, 8.893, 6.204], [4.192, 6.049, 5.775], [2.104, 0.169, 5.13], [2.278, 7.878, 5.089], [9.487, 4.816, 5.185], [2.511, 2.296, 9.642], [2.7, 9.482, 11.533], [5.515, 5.344, 6.447], [2.284, 7.912, 8.171], [4.999, 9.657, 10.246], [2.138, 6.531, 7.349], [2.01, 1.713, 7.318], [8.79, 10.276, 8.816], [2.056, 8.01, 11.26], [2.081, 3.868, 9.94], [7.728, 3.421, 10.364], [3.814, 0.082, 8.198], [1.738, 9.137, 7.275], [0.605, 4.58, 9.475], [8.499, 7.149, 13.326], [5.446, 6.054, 10.663], [5.103, 9.391, 12.912], [4.239, 10.004, 11.67], [0.465, 4.179, 5.61], [3.65, 2.209, 5.333], [7.598, 1.416, 15.372], [7.304, 10.084, 23.866], [2.056, 3.072, 23.884], [7.673, 8.238, 19.859], [2.056, 10.077, 23.872], [4.499, 6.569, 23.933], [2.104, 8.466, 19.775], [5.928, 3.073, 22.392], [9.743, 3.076, 23.93], [7.303, 3.08, 23.86], [0.683, 10.078, 22.4], [9.745, 6.58, 23.924], [8.939, 9.34, 16.784], [0.92, 10.15, 20.227], [5.249, 6.82, 16.228], [6.218, 4.88, 18.161], [7.216, 10.201, 16.449], [4.654, 3.365, 18.198], [2.056, 6.58, 23.882], [4.5, 3.067, 23.928], [0.685, 3.079, 22.409], [2.134, 4.775, 19.828], [6.184, 2.927, 20.014], [10.069, 4.827, 22.114], [4.904, 9.965, 18.64], [2.092, 8.325, 21.92], [1.135, 1.425, 18.338], [3.475, 10.106, 20.105], [1.828, 5.229, 13.794], [7.34, 8.327, 21.915], [7.461, 4.813, 19.776], [10.067, 8.329, 22.108], [1.396, 6.615, 20.302], [2.095, 4.83, 21.927], [8.598, 8.328, 23.497], [3.348, 1.32, 23.505], [7.635, 1.296, 19.679], [0.88, 4.749, 18.296], [7.342, 4.835, 21.911], [2.428, 1.32, 19.885], [4.499, 10.07, 23.93], [8.536, 6.482, 19.424], [9.745, 10.078, 23.923], [8.595, 1.328, 23.494], [7.339, 1.328, 21.908], [3.232, 0.632, 14.79], [3.806, 8.133, 18.614], [10.068, 1.331, 22.11], [4.812, 1.321, 22.108], [3.432, 3.101, 19.854], [6.507, 8.366, 18.224], [4.817, 4.824, 22.117], [3.348, 8.319, 23.506], [3.722, 1.149, 18.092], [5.183, 6.69, 18.26], [8.595, 4.827, 23.497], [10.335, 10.156, 18.104], [5.93, 10.073, 22.398], [8.723, 3.206, 19.832], [6.969, 8.789, 14.868], [0.972, 8.523, 18.173], [2.092, 1.332, 21.92], [4.816, 8.321, 22.115], [0.856, 0.047, 16.248], [7.305, 6.579, 23.876], [8.769, 9.897, 19.594], [0.686, 6.578, 22.405], [5.934, 6.574, 22.402], [3.351, 4.821, 23.51], [10.256, 3.065, 18.486], [3.124, 3.402, 16.816], [5.132, 9.698, 16.462], [0.58, 2.793, 16.227], [9.64, 4.481, 14.416], [7.154, 8.504, 12.954], [2.277, 1.556, 16.459], [7.212, 3.905, 14.989], [1.811, 5.53, 16.187], [1.834, 3.998, 11.557], [9.045, 1.424, 18.02], [6.548, 0.661, 18.106], [6.207, 10.06, 20.289], [0.912, 3.078, 20.29], [8.314, 10.148, 12.442], [5.635, 2.602, 16.664], [9.178, 3.015, 15.575], [10.404, 6.898, 15.623], [10.129, 5.531, 12.345], [3.652, 5.341, 18.539], [6.066, 6.576, 20.238], [4.658, 8.339, 15.038], [8.95, 4.144, 17.16], [2.766, 7.902, 15.102], [0.603, 8.826, 14.629], [8.146, 6.193, 15.722]]}, "structure_after_r2SCAN": {"cell_angstrom": [10.5, 10.5, 29.0], "elements": "Si O O Si O O O O O O O O O O Si O O O O Si O Si O Si O O O Si O O Si O Si Si O O O O O Si O O Si Si Si Si Si O O O O O O Si Si O O O Si Si Si Si O O O O O O Si Si O O O O Hf O O Hf Hf O O Hf O O O O O Hf Hf O O Hf Hf O O Hf O O O O O Hf O O O Hf Hf Hf O O Hf O O O Hf O O O O O O O O Hf O Hf Hf Hf Hf O O O O O O O O Hf Hf Hf Hf O O O O Zr Zr O Ac O O O O O O O Zr O Ac O O Zr O O Ac Ac", "tags": "1001111100110100100000001010110110011001000101000001100100111100111110012212212222211111122211212111212122211212122211221122112121112212122211111111111111111111111111", "positions_angstrom": [[5.107, 4.856, 9.55], [6.033, 1.217, 6.104], [3.886, 8.082, 8.42], [2.709, 4.305, 12.909], [3.948, 1.205, 11.843], [0.75, 7.971, 12.079], [9.8, 0.525, 9.919], [6.145, 3.641, 9.88], [4.447, 2.524, 7.831], [1.002, 2.716, 5.067], [2.884, 2.879, 13.669], [7.866, 1.994, 11.025], [8.086, 0.843, 7.79], [1.576, 7.833, 9.612], [3.244, 1.565, 8.36], [6.092, 9.52, 7.636], [4.19, 4.873, 12.587], [9.304, 9.105, 7.839], [6.905, 5.936, 5.833], [1.547, 9.244, 5.671], [5.449, 5.414, 8.083], [9.769, 4.477, 8.3], [0.288, 3.91, 7.2], [2.596, 6.413, 5.794], [5.461, 2.181, 13.652], [10.462, 9.365, 5.392], [7.743, 9.897, 10.022], [6.982, 0.121, 6.806], [5.508, 7.19, 12.998], [3.47, 4.628, 9.566], [2.14, 1.703, 5.682], [8.29, 4.669, 11.163], [4.612, 6.329, 11.984], [4.805, 9.402, 8.607], [7.857, 9.764, 5.738], [8.732, 3.417, 8.953], [3.205, 7.044, 11.575], [8.753, 5.523, 7.61], [1.642, 5.239, 5.196], [6.329, 2.701, 14.91], [5.622, 3.816, 5.932], [9.032, 7.354, 5.775], [8.516, 5.862, 6.046], [8.518, 0.524, 11.023], [4.952, 2.414, 6.28], [3.96, 1.653, 13.421], [9.152, 8.893, 6.204], [4.192, 6.049, 5.775], [2.104, 0.169, 5.13], [2.278, 7.878, 5.089], [9.487, 4.816, 5.185], [2.484, 2.288, 9.624], [2.712, 9.566, 11.308], [5.515, 5.344, 6.447], [2.284, 7.912, 8.171], [5.086, 9.686, 10.198], [2.138, 6.531, 7.349], [2.01, 1.713, 7.318], [8.82, 10.299, 8.816], [2.041, 8.095, 11.172], [2.071, 3.861, 9.924], [7.745, 3.479, 10.288], [3.814, 0.082, 8.198], [1.738, 9.137, 7.275], [0.59, 4.588, 9.467], [8.392, 7.288, 12.966], [5.416, 6.061, 10.598], [5.064, 9.624, 12.789], [4.211, 10.135, 11.516], [0.465, 4.179, 5.61], [3.65, 2.209, 5.333], [7.57, 1.558, 15.102], [7.373, 10.32, 23.478], [2.125, 3.309, 23.496], [7.736, 8.453, 19.47], [2.125, 10.314, 23.484], [4.568, 6.806, 23.545], [2.151, 8.713, 19.392], [5.997, 3.309, 22.004], [9.812, 3.313, 23.542], [7.372, 3.316, 23.472], [0.752, 10.314, 22.012], [9.814, 6.816, 23.536], [9.06, 9.606, 16.379], [0.96, 10.39, 19.826], [5.032, 7.093, 15.894], [6.252, 5.14, 17.736], [7.241, 10.312, 16.187], [4.656, 3.629, 17.814], [2.125, 6.816, 23.494], [4.568, 3.304, 23.54], [0.754, 3.315, 22.021], [2.172, 5.018, 19.457], [6.251, 3.188, 19.642], [10.138, 5.064, 21.726], [4.925, 10.256, 18.3], [2.161, 8.562, 21.532], [1.201, 1.687, 17.958], [3.505, 10.368, 19.761], [1.803, 5.304, 13.716], [7.409, 8.563, 21.527], [7.518, 5.027, 19.359], [10.136, 8.565, 21.72], [1.447, 6.864, 19.927], [2.164, 5.066, 21.539], [8.667, 8.564, 23.109], [3.417, 1.556, 23.117], [7.715, 1.538, 19.305], [0.883, 5.031, 17.966], [7.411, 5.072, 21.523], [2.484, 1.593, 19.501], [4.568, 10.306, 23.542], [8.602, 6.704, 19.062], [9.814, 10.314, 23.535], [8.664, 1.564, 23.106], [7.408, 1.565, 21.52], [3.368, 0.65, 14.534], [3.879, 8.399, 18.306], [10.136, 1.567, 21.722], [4.881, 1.557, 21.721], [3.495, 3.362, 19.507], [6.63, 8.594, 17.775], [4.886, 5.06, 21.729], [3.417, 8.556, 23.118], [3.761, 1.423, 17.753], [5.218, 6.953, 17.886], [8.664, 5.064, 23.109], [10.43, 10.415, 17.738], [5.999, 10.31, 22.01], [8.788, 3.445, 19.473], [6.972, 8.957, 14.61], [1.055, 8.737, 17.761], [2.161, 1.569, 21.532], [4.885, 8.558, 21.727], [0.925, 0.323, 15.907], [7.374, 6.815, 23.488], [8.822, 10.109, 19.202], [0.755, 6.815, 22.017], [6.003, 6.81, 22.015], [3.42, 5.057, 23.122], [10.32, 3.324, 18.1], [3.057, 3.71, 16.572], [5.134, 9.952, 16.201], [0.53, 2.98, 15.91], [9.537, 4.569, 14.097], [7.134, 8.672, 12.699], [2.295, 1.858, 16.06], [7.154, 4.042, 14.676], [1.879, 6.098, 15.992], [1.852, 3.995, 11.533], [9.115, 1.649, 17.687], [6.593, 0.925, 17.762], [6.263, 10.262, 19.914], [0.972, 3.302, 19.914], [8.56, 10.283, 12.442], [5.494, 2.764, 16.243], [9.126, 3.159, 15.302], [10.302, 7.075, 15.197], [10.175, 5.679, 12.173], [3.697, 5.635, 18.241], [6.139, 6.832, 19.85], [4.508, 8.713, 14.746], [8.889, 4.337, 16.869], [2.644, 8.236, 14.757], [0.321, 9.142, 14.313], [8.033, 6.314, 15.389]]}, "run_times": ["melt and quench of 2 cells with the learned potential PET-MAD, 64 runs (166 atoms): 3,029 to 5,940 s each on 4 vCPUs (AMD EPYC, Intel Xeon).", "r²SCAN relaxation, 128 runs (166 atoms): 300 to 3,095 s each on 16 vCPUs (AMD EPYC, Intel Xeon).", "HSE06 single point, 4 runs (166 atoms): 790 to 1,558 s each on 16 vCPUs (AMD EPYC, Intel Xeon)."]}